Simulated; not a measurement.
{"formula": "Sc2Br3Cl", "space_group": "C2/m", "property": "electric field gradients and quadrupole couplings", "method": {"name": "r²SCAN+rVV10", "program": "dft", "known_error": "In our tests on 74 crystals, none a known magnet or with a U, 83 quadrupole couplings lay typically 10% from the measured ones, but small ones can be far off, and in four salts with nearly degenerate d orbitals Fe's Mössbauer splittings were mostly 1.6 to 3 times too large."}, "notes": ["The gradients are for atoms at rest. Vzz is the tensor's principal value of largest size. A coupling is the size of eQVzz/h, for the isotope's tabulated quadrupole moment Q (Stone, IAEA, INDC(NDS)-0833, 2021). A site's number counts its element's sites in the structure's order.", "The gradients are those of the magnetic state, whose order, uneven filling of the orbitals or slight distortion can give a site a gradient or an asymmetry that the structure's symmetry forbids. Where it makes a site's atoms differ, the largest is given. An NQR line leaves out the hyperfine field of that order, which would split it.", "The remaining notes are on the crystal's structure and ground state.", "Without a U, the gap in r²SCAN+rVV10 of a compound with moments on an open d shell can be several times too narrow.", "r²SCAN+rVV10 can choose the wrong magnetic order, or give one to a crystal that really has none."], "structure": {"cell": {"a": 15.229, "b": 3.678, "c": 12.675, "beta": 119.17}, "sites": [["Sc", "4i", 0.2468, 0, 0.1049], ["Sc", "4i", 0.2495, 0, 0.6053], ["Br", "4i", 0.133, 0, 0.2252], ["Br", "4i", 0.3925, 0, 0.5346], ["Br", "4i", 0.3923, 0, 0.0415], ["Cl", "4i", 0.1527, 0, 0.7353]], "relaxed_in": "r²SCAN+rVV10", "starting_structure": "a calculated one from the Alexandria database"}, "values": {"sites": {"Sc1": {"Vzz_1e21_V_per_m2": 0.91, "asymmetry": 0.44, "isotope": "45Sc", "quadrupole_coupling_size_MHz": 4.86, "highest_NQR_line_MHz": 1.02}, "Sc2": {"Vzz_1e21_V_per_m2": 0.82, "asymmetry": 0.31, "isotope": "45Sc", "quadrupole_coupling_size_MHz": 4.39, "highest_NQR_line_MHz": 0.931}, "Br1": {"Vzz_1e21_V_per_m2": 4.34, "asymmetry": 0.25, "isotope": "79Br", "quadrupole_coupling_size_MHz": 32.4, "highest_NQR_line_MHz": 16.4}, "Br2": {"Vzz_1e21_V_per_m2": 6.38, "asymmetry": 0.4, "isotope": "79Br", "quadrupole_coupling_size_MHz": 47.6, "highest_NQR_line_MHz": 24.4}, "Br3": {"Vzz_1e21_V_per_m2": 5.6, "asymmetry": 0.45, "isotope": "79Br", "quadrupole_coupling_size_MHz": 41.8, "highest_NQR_line_MHz": 21.6}, "Cl": {"Vzz_1e21_V_per_m2": -2.68, "asymmetry": 0.65, "Vzz_axis": "at 69° to its shortest bond (to Sc)", "isotope": "35Cl", "quadrupole_coupling_size_MHz": 5.29, "highest_NQR_line_MHz": 2.82}}}, "ground_state": {"method": "r²SCAN+rVV10", "program": "dft", "energy_above_hull_meV_per_atom": 15, "magnetic_order": "ferrimagnetic"}, "notes_on_the_results": {"notes": ["By Löwdin's projections, Cl's p orbital along the axis of Vzz holds 1.87 electrons, and the two across it 1.81 each on average. These counts move charge from anions to cations, so they compare only between sites with like neighbours, and to about 0.03 electron. In our tests an imbalance of under 0.2 electron followed the gradient poorly.", "The remaining notes are on the crystal's structure and ground state.", "Its opposed Sc moments are equal, as in an antiferromagnet, and it counts as ferrimagnetic only because no symmetry relates their sites."]}, "run_times": {"this_property": ["r²SCAN+rVV10 single point with electric field gradients (12 atoms, 144 k-points, spin-polarised): 43 s on 16 vCPUs (Intel Xeon).", "r²SCAN+rVV10 single point (12 atoms, 144 k-points, spin-polarised): 37 s on 16 vCPUs (Intel Xeon).", "Together these used 21 vCPU-minutes."]}}